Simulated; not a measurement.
{"formula": "ZnIn2SnAs4", "space_group": "I-42m", "property": "Seebeck coefficient against doping and temperature", "of": {"carriers": "electrons"}, "method": {"name": "Boltzmann equation at a constant relaxation time, on HSE06's bands with spin–orbit coupling, as our own script fitted them to its levels and r²SCAN's", "program": "The DFT code and BoltzTraP2 26.3.1", "known_error": "In our tests on five undoped semimetals at 300 K, it had the wrong sign in two, and missed the measured coefficients by 8 to 79 μV/K, while it gave another, Fe₂VAl, a false gap of about 1 eV. In later tests with the DFT code on ScAs and WSi₂, whose bands overlap by over 1 eV, it had the right signs, and missed their small coefficients by up to 7 μV/K. In our tests on 16 doped crystals with gaps under 1 eV in r²SCAN, it missed 66 measured coefficients by 20 μV/K in the median, and nine in ten by under 70."}, "notes": ["BoltzTraP2 interpolated the bands from 134 k-points that symmetry leaves distinct, and misses further points near the edges by about 1 meV.", "The undoped values hang on the gap, and the coefficient above all on the assumption that electrons and holes have the same relaxation time. At 300 and 600 K they hold only for a perfect crystal, since a real one's defects can outnumber so few carriers. At 300 K the coefficient can be tens of μV/K off, since the sums count no state over 18 kT from the Fermi level.", "Each mass is that of one parabolic band with as many electrons and the same conductivity or Seebeck coefficient. Those are of the electrons alone, and count the undoped crystal's own among them.", "The values without an axis are for grains of all orientations side by side.", "While one sign of carrier conducts, the coefficient depends on how the relaxation time changes with energy, and not on its length. The second set of values has scattering in proportion to the density of states, which in doped crystals missed measurements by more, nearly always falling short, and sometimes had the wrong sign.", "Doping only moves the Fermi level in the static crystal's bands, which is crude at 10²¹ per cm³. Phonon drag and polarons are left out, and whether the crystal can be so doped or so heated isn't calculated.", "The remaining notes are on the crystal's structure and ground state.", "The ground state's two gaps alone don't show whether spin–orbit coupling has inverted the bands.", "With spin–orbit coupling a gap in r²SCAN+rVV10 is usually too narrow, unless the bands are inverted, so it needn't be nearer the real one than the gap without."], "caution": "Some of these results are doubtful; see the notes after them.", "values": {"net_doping_per_cm3": [1e+18, 1e+19, 1e+20, 1e+21], "seebeck_coefficient_microvolt_per_K": {"300 K": [-112, -36, null, null], "600 K": [-192, -73, null, null], "900 K": [-229, -110, null, null]}, "seebeck_coefficient_with_scattering_by_density_of_states_microvolt_per_K": {"300 K": [-62, -5, null, null], "600 K": [-124, -15, null, null], "900 K": [-164, -33, null, null]}, "seebeck_coefficient_by_axis_microvolt_per_K": {"a": {"300 K": [-112, -37, null, null], "600 K": [-192, -72, null, null], "900 K": [-229, -110, null, null]}, "c": {"300 K": [-112, -36, null, null], "600 K": [-192, -73, null, null], "900 K": [-229, -110, null, null]}}, "conductivity_over_relaxation_time_1e18_per_ohm_m_s": {"300 K": [0.57, 3.5, null, null], "600 K": [0.5, 3.4, null, null], "900 K": [0.48, 3.2, null, null]}, "conductivity_over_relaxation_time_by_axis_1e18_per_ohm_m_s": {"a": {"300 K": [0.58, 3.6, null, null], "600 K": [0.51, 3.5, null, null], "900 K": [0.5, 3.3, null, null]}, "c": {"300 K": [0.53, 3.3, null, null], "600 K": [0.47, 3.2, null, null], "900 K": [0.45, 3.0, null, null]}}, "undoped_seebeck_coefficient_microvolt_per_K": {"300 K": -676, "600 K": -329, "900 K": -210}, "undoped_seebeck_coefficient_with_scattering_by_density_of_states_microvolt_per_K": {"300 K": -813, "600 K": -387, "900 K": -246}, "undoped_seebeck_coefficient_by_axis_microvolt_per_K": {"a": {"300 K": -678, "600 K": -331, "900 K": -212}, "c": {"300 K": -671, "600 K": -324, "900 K": -206}}, "undoped_conductivity_over_relaxation_time_1e18_per_ohm_m_s": {"300 K": 5.9e-05, "600 K": 0.022, "900 K": 0.19}, "undoped_conductivity_over_relaxation_time_by_axis_1e18_per_ohm_m_s": {"a": {"300 K": 6.1e-05, "600 K": 0.022, "900 K": 0.2}, "c": {"300 K": 5.5e-05, "600 K": 0.021, "900 K": 0.18}}, "undoped_carriers_of_each_sign_per_cm3": {"300 K": 82000000000000.0, "600 K": 3.6e+16, "900 K": 3.9e+17}, "fermi_level_above_the_conduction_band_bottom_eV": {"300 K": [0.08, 0.3, null, null], "600 K": [0.04, 0.28, null, null], "900 K": [0.0, 0.26, null, null]}, "conductivity_mass_in_electron_masses": {"300 K": [0.05, 0.079, null, null], "600 K": [0.057, 0.083, null, null], "900 K": [0.066, 0.089, null, null]}, "seebeck_mass_in_electron_masses": {"300 K": [0.041, 0.057, null, null], "600 K": [0.045, 0.058, null, null], "900 K": [0.05, 0.063, null, null]}, "highest_power_factor_over_relaxation_time_1e10_W_per_m_K2_s": {"300 K": 0.72, "600 K": 2.0, "900 K": 4.8}, "doping_at_that_power_factor_per_cm3": {"300 K": 7e+17, "600 K": 3e+18, "900 K": 4e+19}, "seebeck_coefficient_at_that_power_factor_microvolt_per_K": {"300 K": -132, "600 K": -131, "900 K": -77}, "with_a_coefficient_of_at_least_100_microvolt_per_K": {"highest_power_factor_over_relaxation_time_1e10_W_per_m_K2_s": {"900 K": 3.9}, "doping_at_that_power_factor_per_cm3": {"900 K": 1e+19}, "seebeck_coefficient_at_that_power_factor_microvolt_per_K": {"900 K": -100}}, "gap_of_these_bands_eV": 0.49}, "structure": {"cell": {"a": 5.955, "c": 11.964}, "sites": [["Zn", "2a", 0, 0, 0], ["In", "4d", 0, 0.5, 0.25], ["Sn", "2b", 0, 0, 0.5], ["As", "8i", 0.2389, 0.2389, 0.1193]], "relaxed_in": "r²SCAN+rVV10", "starting_structure": "a calculated one from the Materials Project"}, "ground_state": {"method": "r²SCAN+rVV10", "program": "dft", "energy_above_hull_meV_per_atom": 6, "magnetic_order": "none"}, "notes_on_the_results": {"notes": ["The bands are r²SCAN's, corrected by a fit to HSE06's own levels at 39 k-points. Near the edges the fit misses a point that is left out of it by about 1 meV, on average.", "The bands have a gap of 0.49 eV, against a gap of 0.13 eV in r²SCAN with spin–orbit coupling. HSE06 was made self-consistent on a thin k-mesh, which can widen a narrow gap by about 0.05 eV.", "Within 0.3 eV of their bottom, the conduction bands have minima at Γ (one valley).", "The undoped crystal's own electrons and holes change the coefficient by 10 μV/K or more up to 10¹⁸ per cm³ at 900 K, and the second set's often at heavier doping and lower temperature too. Those values hang on the gap, and on giving electrons and holes the same relaxation time.", "A null Seebeck coefficient at one doping is where the Fermi level would lie over 0.5 eV beyond the gap, which wasn't calculated.", "The highest power factor is sought among the dopings of 10¹⁷ to 10²¹ per cm³ that give the coefficient the carriers' own sign, and leave the Fermi level within 0.5 eV of the gap. At 900 K it is still rising at one of those limits. At 900 K its coefficient is under 100 μV/K in size, so the carriers' own conduction of heat would leave a poor thermoelectric.", "The remaining notes are on the crystal's structure and ground state.", "In r²SCAN+rVV10, a gap as narrow as this crystal's is often half the real one, or less."]}, "run_times": {"this_property": ["r²SCAN single point, 2 runs (8 atoms): 8 s (75 k-points) and 13 s (200 k-points) on 4 vCPUs (AMD EPYC).", "r²SCAN single point with band energies, 3 runs (8 atoms, 147 k-points): from 9 s (bands at 3 k-points) to 20 s (bands at 70 k-points) on 4 vCPUs (AMD EPYC), summing to 42 s.", "r²SCAN+SOC single point with band energies, 6 runs (8 atoms, 5×5×5 k-mesh): from 13 s (bands at 4 k-points) to 32 s (bands at 57 k-points) on 16 vCPUs (AMD EPYC), summing to 2.0 min.", "Gaussian-process model of a hybrid's correction to the bands, 3 runs: 1 to 2 s each on 4 vCPUs (Intel Xeon), summing to 4 s.", "HSE06+SOC single point with band energies, 2 runs (8 atoms, 16 k-points, light settings): 3.3 min (bands at 15 k-points) and 3.5 min (bands at 19 k-points) on 16 vCPUs (AMD EPYC).", "BoltzTraP2, band interpolation and Boltzmann transport (8 atoms, 8 bands, 134 irreducible k-points): 7 s on 4 vCPUs (Intel Xeon).", "BoltzTraP2, band interpolation and search for valleys (8 atoms, 8 bands, 134 irreducible k-points): 10 s on 4 vCPUs (Intel Xeon).", "Together these used 2.5 vCPU-hours."]}}